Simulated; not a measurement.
{"formula": "NaCaPuF6", "space_group": "P3", "property": "effective masses", "method": {"name": "r²SCAN without spin–orbit coupling or phonons, as the bare bands' conductivity masses, averaged over each edge's carriers at 300 K", "program": "The DFT code and BoltzTraP2 26.3.1"}, "notes": ["A carrier's mass is the harmonic mean over directions.", "The distance to the next band is the least at one k-point, among the states within 0.1 eV of the edge.", "The masses are averaged over magnetic domains.", "The moments are held in their order, which a real crystal may have lost at 300 K. Another order, even of nearly the same energy, can halve or double a heavy mass.", "Values are capped at 50 mₑ. A heavier mass is only rough, and the interpolation's noise can make it far too light.", "In reality an actinide's 5f bands are much changed by spin–orbit coupling and by correlation, which are left out, so the figures for any edge that is made of them are only a rough guide.", "The remaining notes are on the crystal's structure and ground state.", "A partly filled 5f shell has several states in r²SCAN, and a calculation can end in one that is up to 0.1 eV per atom above the lowest, with another gap and another ranking of the magnetic orders.", "r²SCAN puts the filled 5f levels of plutonium too high and the empty ones too low, so the real gap may be much wider than r²SCAN's, as it was by 1.5 to 2 eV in our tests of three dioxides.", "With spin–orbit coupling a gap in r²SCAN is usually too narrow, so it needn't be nearer the real one than the gap without.", "r²SCAN can choose the wrong magnetic order, or give one to a crystal that really has none."], "caution": "Some of these results are doubtful; see the notes after them.", "values": {"electron_mass_mₑ": "over 50", "electron_masses_by_direction_mₑ": {"in the ab plane": "over 50", "along c": "over 50"}, "electron_density_of_states_mass_mₑ": 33, "effective_density_of_conduction_states_at_300_K_per_cm3": 4.8e+21, "distance_to_the_next_conduction_band_of_its_spin_eV": 0.06, "hole_mass_mₑ": "over 50", "hole_masses_by_direction_mₑ": {"in the ab plane": "over 50", "along c": "over 50"}, "hole_density_of_states_mass_mₑ": 34, "effective_density_of_valence_states_at_300_K_per_cm3": 5e+21, "distance_to_the_next_valence_band_of_its_spin_eV": 0.17}, "structure": {"cell": {"a": 6.034, "c": 3.7}, "sites": [["Na", "1a", 0, 0, 0], ["Ca", "1b", "1/3", "2/3", 0.2403], ["Pu", "1c", "2/3", "1/3", 0.7249], ["F", "3d", 0.0836, 0.6979, 0.7362], ["F", "3d", 0.3899, 0.0828, 0.2273]], "relaxed_in": "r²SCAN", "starting_structure": "a calculated one, made by putting other elements into a structure from the Materials Project or the Crystallography Open Database and relaxing it with the learned potential PET-OMat"}, "ground_state": {"method": "r²SCAN", "program": "dft", "energy_above_hull_meV_per_atom": 5, "magnetic_order": "antiferromagnetic", "kind_of_order_is_decided_in_this_method": false}, "notes_on_the_results": {"notes": ["Electrons: 300 mₑ in the ab plane and 600 along c, with a harmonic mean of 360. Their density-of-states mass, with all bands and valleys, is 33.1 mₑ. At the edge's own wavevector, the next band of its spin lies 0.09 eV higher. Among the states within 0.1 eV of the edge, that vertical distance falls to about 0.06 eV.", "Holes: 130 mₑ in the ab plane and 1200 along c, with a harmonic mean of 190. Their density-of-states mass, with all bands and valleys, is 34.3 mₑ. At the edge's own wavevector, the next band of its spin lies 0.20 eV lower. Among the states within 0.1 eV of the edge, that vertical distance falls to about 0.17 eV.", "The gap of these bands, 0.95 eV, is well under HSE06's, 3.61, so their edges may be other states than the real ones, or have other shapes.", "The magnetic cell is twice as large as the crystal's primitive cell. That folds the bands, so the next band can be the same one, brought from another wavevector.", "The remaining notes are on the crystal's structure and ground state.", "The ground state's moments on plutonium are the spins alone, without the orbital moments that spin–orbit coupling brings. The real moments on plutonium, and their order, may be quite different, or they may vanish.", "The magnetic order is undecided, since the lowest states are too close to rank with confidence.", "In its magnetic order, a distortion strains the crystal by up to 0.3% and shifts atoms by up to 0.02 Å, which is averaged out in the structure that is given."], "on_the_method": {"known_error": "We have no test on magnets or on bands as narrow as its electrons' and holes', whose masses depend strongly on the functional, and whose real carriers often hop as small polarons."}}, "run_times": {"this_property": ["r²SCAN single point with band energies, 4 runs (18 atoms, 144 k-points, spin-polarised): from 78 s (bands at 40 k-points) to 2.3 min (bands at 320 k-points) on 16 vCPUs (AMD EPYC), summing to 7.5 min.", "BoltzTraP2, band interpolation and Boltzmann transport (18 atoms, 8 bands, 128 irreducible k-points): 5 s on 4 vCPUs (AMD EPYC).", "Together these used 2.0 vCPU-hours."]}}